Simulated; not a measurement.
{"material": "amorphous SiO₂/largely crystalline HfO₂ with an oxide layer of 75% Lu and 25% Ca", "family": "dipole layers between amorphous silica and largely crystalline hafnia", "design": {"dopant": "Ca", "codopant": "Lu", "share": 75}, "added_cations_1e14_per_cm2": {"Ca": 1.81, "Lu": 5.44}, "method": "Learned potentials made this structure. NEP89 quenched the two films, and PET-MAD relaxed them, and then, with every mass set to 25 u, melted the middle of the stack at 5000 K, held it at 3200 K for 4.5 ps, cooled it to 1400 K in 9 ps and then to 100 K, and relaxed it. r²SCAN at 500 eV (PAW, Γ point, dipole correction) then relaxed it for up to 12 steps, towards 0.12 eV/Å. Atoms tagged 0 stayed where the potentials put them, and those tagged 2 moved as one body. The undoped stacks' and crystalline oxides' values were calculated beforehand in the DFT code, with the same PAW files. A threshold shift is the vacuum step of a blank, which is the same stack with a layer of HfO₂, less this stack's.", "check_against_measurements": "This method missed its check: for six elements, differences between mean shifts were 0.32 V off, where 0.25 was allowed and predicting no change gives 0.44. That supports a large change's direction, and not its size. The other quantities are unchecked. No measured shift was compared for Ca. No measured shift was compared for Lu.", "limits": "There is no silicon channel, gate metal or fixed charge, and the layer was put at the interface by hand. The potentials have no explicit long-range electrostatics. PET-MAD's energies favour large dipoles more than r²SCAN's do, so it probably exaggerates differences between layers. The slab's free faces can set its gap. The melt's height is fixed by an assumed volume for each oxide, which the added thickness mostly repeats.", "note": "This is one small glass. Its step scatters from glass to glass by 0.6 to 1.2 V, depending on the layer, so only the mean of many is a prediction. A state's shares are as the DFT code divides it among the atoms, and another division would give other shares.", "zero_of_the_shifts": "The blank only adds HfO₂ to HfO₂, which should shift nothing, yet its vacuum step lies 0.26 ± 0.05 V from that of the stack with no layer, for an unknown cause. So the zero of these shifts is unsure by about that much, and those from the blank were mostly more negative than the measured ones.", "threshold_shift_of_all_cells_V": {"mean": -0.442, "standard_error": 0.078, "cells": 128, "mean_from_the_stack_with_no_layer": -0.178}, "r2SCAN": {"vacuum_step_hafnia_less_silica_eV": -0.328, "slab_gap_eV": 4.086, "highest_filled_state_shares": {"O": 0.88, "Si": 0.0, "Hf": 0.01, "Ca": 0.01, "Lu": 0.09}, "lowest_empty_state_shares": {"O": 0.61, "Si": 0.15, "Hf": 0.03, "Ca": 0.03, "Lu": 0.18}, "threshold_shift_V": -1.375, "largest_force_left_eV_per_angstrom": 0.184, "dopants": {"Ca": {"effective_coordination_number": 4.37, "oxygen_bond_angstrom": 2.37, "share_of_its_oxygens_on_Si": 0.78, "share_of_its_oxygens_on_Hf": 0.22}, "Lu": {"effective_coordination_number": 4.57, "oxygen_bond_angstrom": 2.181, "share_of_its_oxygens_on_Si": 0.54, "share_of_its_oxygens_on_Hf": 0.5}}, "Si_O_Si_bridges": 39, "oxygens_on_one_Si": 18, "O_O_bonds": 0}, "structure_from_the_learned_potentials": {"cell_angstrom": [10.5, 10.5, 29.0], "elements": "O O O O O Si Si Si Si O Si Si O O O O O O O O Si Si O O Si Si O O O O Si O O Si Si O O Si O O Si Si Si Si O Si O O O O O O Si Si O O O Si O O O O O Si O O O O O Si O O Hf O Hf Hf Hf Hf O O O O O O O O O O O Hf O O O O O O O O O O O O O O Hf Hf Hf O O O O O Hf Hf Hf O O O O O Hf Hf Hf Hf Hf Hf O Hf O Hf Hf O O O O O Hf Hf O O Hf O O O Ca O Lu Lu O Ca O O O O O O Lu O Lu O Lu O Lu", "tags": "0110100111100100111001010110001111000011111110111000011100000000001110012211112111212112212221211212122112122121212112121221222211221111212221121111111111111111111", "positions_angstrom": [[1.5, 6.109, 8.67], [10.082, 0.94, 14.389], [0.059, 8.93, 12.482], [9.453, 1.032, 5.343], [9.948, 5.692, 14.84], [4.208, 8.184, 6.348], [9.647, 2.476, 6.138], [10.088, 7.585, 11.709], [10.022, 5.001, 13.384], [3.667, 9.427, 10.551], [7.953, 4.823, 9.565], [3.072, 6.487, 8.537], [7.533, 4.379, 8.04], [7.468, 4.717, 17.849], [8.498, 3.562, 5.725], [2.8, 2.696, 7.662], [2.207, 1.513, 9.965], [0.322, 3.566, 13.567], [5.54, 7.771, 11.385], [9.347, 2.106, 7.701], [7.524, 4.675, 6.453], [10.379, 2.002, 13.208], [7.769, 8.031, 7.782], [4.776, 5.382, 12.212], [6.704, 9.218, 7.812], [0.036, 6.653, 8.982], [5.28, 7.687, 14.815], [3.265, 4.152, 5.578], [8.193, 6.123, 6.069], [9.105, 8.671, 5.542], [5.146, 3.187, 19.083], [6.789, 0.716, 14.895], [9.158, 0.201, 9.826], [8.051, 3.244, 11.937], [9.963, 10.041, 5.855], [0.976, 9.902, 5.335], [5.645, 8.907, 6.627], [2.952, 1.328, 8.527], [5.926, 0.294, 11.244], [3.691, 1.637, 12.193], [6.821, 7.203, 14.543], [3.92, 7.899, 11.186], [2.407, 2.277, 11.534], [6.067, 6.217, 11.788], [9.383, 5.632, 9.453], [2.338, 2.895, 6.106], [1.078, 1.465, 12.207], [3.537, 6.794, 10.042], [6.853, 5.652, 10.432], [3.351, 7.867, 7.702], [0.69, 3.065, 5.974], [9.98, 10.101, 7.477], [4.397, 5.188, 6.216], [4.95, 10.33, 10.057], [6.029, 9.245, 9.297], [8.209, 3.426, 10.323], [5.934, 4.643, 6.013], [2.359, 10.478, 5.95], [3.961, 5.355, 7.785], [3.424, 9.337, 5.528], [2.252, 0.192, 7.583], [2.692, 1.472, 5.356], [4.458, 0.77, 8.791], [8.807, 7.499, 6.675], [10.143, 7.243, 7.538], [4.354, 6.725, 5.602], [0.306, 7.739, 10.193], [2.243, 3.843, 11.554], [9.017, 1.985, 12.311], [9.003, 0.622, 8.258], [7.481, 0.161, 7.829], [6.575, 3.061, 12.416], [3.923, 4.941, 23.236], [5.073, 3.19, 23.661], [8.49, 4.844, 16.17], [2.954, 1.31, 19.565], [0.258, 10.479, 18.091], [8.418, 1.205, 15.915], [10.323, 3.2, 23.665], [9.578, 10.076, 16.495], [4.036, 6.98, 19.586], [1.5, 3.14, 20.051], [2.631, 3.197, 23.611], [0.799, 8.575, 17.997], [5.394, 4.941, 21.847], [9.279, 6.847, 19.321], [1.569, 6.566, 20.005], [5.393, 8.443, 21.844], [10.32, 10.198, 23.66], [5.398, 8.475, 19.425], [7.878, 10.197, 23.61], [7.92, 8.447, 21.653], [5.394, 1.444, 21.842], [3.964, 3.211, 20.202], [2.628, 10.194, 23.607], [9.218, 10.345, 19.415], [10.156, 4.921, 17.349], [2.672, 1.449, 21.652], [8.681, 4.58, 12.624], [2.671, 8.448, 21.648], [6.862, 8.47, 18.121], [5.07, 10.193, 23.657], [5.068, 6.691, 23.659], [6.755, 6.828, 20.087], [3.388, 8.214, 15.392], [1.259, 10.199, 22.134], [8.163, 1.664, 19.301], [7.922, 4.945, 21.655], [10.319, 6.696, 23.661], [6.634, 10.017, 20.106], [7.877, 6.7, 23.61], [3.87, 9.796, 19.184], [6.512, 3.193, 22.135], [8.207, 5.241, 19.541], [1.262, 3.2, 22.136], [1.49, 10.239, 19.946], [2.83, 5.721, 14.943], [7.923, 1.449, 21.654], [8.482, 3.099, 15.379], [7.88, 3.197, 23.612], [3.107, 5.125, 19.569], [3.921, 8.442, 23.233], [9.171, 8.446, 23.238], [8.262, 8.51, 19.532], [6.508, 6.693, 22.136], [9.174, 4.946, 23.239], [2.627, 6.698, 23.603], [3.926, 1.443, 23.236], [7.178, 1.309, 17.588], [0.483, 3.352, 18.369], [6.51, 10.194, 22.135], [0.143, 8.448, 21.848], [2.097, 4.656, 17.903], [6.592, 3.063, 19.869], [9.659, 1.844, 17.766], [3.816, 10.038, 15.774], [9.175, 1.448, 23.239], [2.324, 8.278, 19.243], [0.144, 1.452, 21.848], [2.672, 4.943, 21.65], [1.257, 6.697, 22.132], [8.098, 8.19, 14.688], [4.813, 4.552, 18.305], [0.143, 4.947, 21.846], [0.955, 10.109, 10.759], [0.205, 6.183, 12.402], [1.306, 6.222, 16.429], [5.201, 0.962, 16.43], [6.973, 6.521, 13.063], [4.779, 4.836, 15.975], [4.825, 2.656, 15.252], [3.052, 7.497, 17.225], [9.261, 3.429, 19.638], [3.002, 7.661, 12.461], [1.686, 1.525, 18.002], [1.325, 8.085, 15.167], [5.406, 1.77, 13.413], [4.634, 1.808, 18.358], [10.034, 9.054, 14.654], [6.916, 5.883, 15.519], [7.653, 9.565, 10.89], [8.536, 7.788, 11.389], [2.816, 5.516, 12.797]]}, "structure_after_r2SCAN": {"cell_angstrom": [10.5, 10.5, 29.0], "elements": "O O O O O Si Si Si Si O Si Si O O O O O O O O Si Si O O Si Si O O O O Si O O Si Si O O Si O O Si Si Si Si O Si O O O O O O Si Si O O O Si O O O O O Si O O O O O Si O O Hf O Hf Hf Hf Hf O O O O O O O O O O O Hf O O O O O O O O O O O O O O Hf Hf Hf O O O O O Hf Hf Hf O O O O O Hf Hf Hf Hf Hf Hf O Hf O Hf Hf O O O O O Hf Hf O O Hf O O O Ca O Lu Lu O Ca O O O O O O Lu O Lu O Lu O Lu", "tags": "0110100111100100111001010110001111000011111110111000011100000000001110012211112111212112212221211212122112122121212112121221222211221111212221121111111111111111111", "positions_angstrom": [[1.5, 6.109, 8.67], [10.111, 0.881, 14.26], [-0.314, 9.066, 12.198], [9.453, 1.032, 5.343], [9.896, 5.708, 14.641], [4.208, 8.184, 6.348], [9.647, 2.476, 6.138], [9.906, 7.593, 11.502], [9.994, 5.001, 13.202], [3.699, 9.456, 10.555], [7.98, 4.776, 9.533], [3.072, 6.487, 8.537], [7.533, 4.379, 8.04], [7.361, 4.517, 17.521], [8.498, 3.562, 5.725], [2.8, 2.696, 7.662], [2.09, 1.498, 9.874], [0.275, 3.546, 13.433], [5.502, 7.685, 11.329], [9.347, 2.106, 7.701], [7.524, 4.675, 6.453], [10.343, 1.976, 13.098], [7.769, 8.031, 7.782], [4.692, 5.29, 12.033], [6.704, 9.218, 7.812], [0.032, 6.622, 8.949], [5.253, 7.652, 14.463], [3.265, 4.152, 5.578], [8.193, 6.123, 6.069], [9.105, 8.671, 5.542], [5.095, 3.014, 18.703], [6.761, 0.615, 14.526], [9.176, 0.232, 9.835], [8.03, 3.187, 11.813], [9.963, 10.041, 5.855], [0.976, 9.902, 5.335], [5.645, 8.907, 6.627], [2.952, 1.328, 8.527], [5.981, 0.285, 11.224], [3.621, 1.697, 11.975], [6.8, 7.228, 14.227], [3.914, 7.942, 11.181], [2.286, 2.282, 11.383], [6.001, 6.119, 11.631], [9.415, 5.581, 9.45], [2.338, 2.895, 6.106], [1.004, 1.442, 12.074], [3.413, 6.824, 10.082], [6.804, 5.554, 10.313], [3.351, 7.867, 7.702], [0.69, 3.065, 5.974], [9.98, 10.101, 7.477], [4.397, 5.188, 6.216], [5.02, 10.298, 10.017], [5.977, 9.212, 9.249], [8.256, 3.339, 10.214], [5.934, 4.643, 6.013], [2.359, 10.478, 5.95], [3.961, 5.355, 7.785], [3.424, 9.337, 5.528], [2.252, 0.192, 7.583], [2.692, 1.472, 5.356], [4.458, 0.77, 8.791], [8.807, 7.499, 6.675], [10.143, 7.243, 7.538], [4.354, 6.725, 5.602], [0.287, 7.764, 10.106], [2.075, 3.842, 11.35], [8.927, 1.884, 12.258], [9.003, 0.622, 8.258], [7.481, 0.161, 7.829], [6.532, 3.097, 12.234], [3.873, 4.758, 22.814], [5.023, 3.007, 23.238], [8.421, 4.759, 15.902], [2.911, 1.134, 19.153], [0.197, 10.312, 17.736], [8.336, 1.121, 15.633], [10.273, 3.016, 23.242], [9.38, 9.888, 16.229], [3.978, 6.802, 19.161], [1.465, 2.984, 19.627], [2.581, 3.014, 23.189], [0.705, 8.388, 17.6], [5.343, 4.758, 21.424], [9.242, 6.703, 18.945], [1.52, 6.396, 19.568], [5.342, 8.26, 21.422], [10.269, 10.015, 23.237], [5.359, 8.275, 18.953], [7.827, 10.014, 23.188], [7.869, 8.264, 21.23], [5.344, 1.261, 21.419], [3.922, 3.028, 19.823], [2.578, 10.011, 23.185], [9.184, 10.188, 19.07], [10.038, 4.819, 17.109], [2.622, 1.266, 21.23], [8.699, 4.533, 12.418], [2.62, 8.265, 21.225], [6.831, 8.298, 17.662], [5.02, 10.01, 23.235], [5.018, 6.508, 23.237], [6.723, 6.665, 19.653], [3.322, 8.138, 14.913], [1.208, 10.016, 21.712], [8.125, 1.497, 18.96], [7.871, 4.762, 21.233], [10.269, 6.512, 23.238], [6.583, 9.802, 19.68], [7.826, 6.517, 23.188], [3.833, 9.637, 18.759], [6.462, 3.01, 21.712], [8.214, 5.074, 19.156], [1.211, 3.017, 21.714], [1.444, 10.061, 19.525], [2.768, 5.671, 14.658], [7.873, 1.266, 21.231], [8.392, 3.025, 15.067], [7.83, 3.014, 23.189], [3.053, 4.951, 19.172], [3.871, 8.259, 22.811], [9.121, 8.263, 22.816], [8.211, 8.353, 19.107], [6.457, 6.51, 21.713], [9.124, 4.762, 22.817], [2.577, 6.515, 23.181], [3.876, 1.26, 22.813], [7.105, 1.155, 17.26], [0.443, 3.191, 17.972], [6.459, 10.011, 21.712], [0.092, 8.265, 21.426], [2.035, 4.522, 17.492], [6.534, 2.863, 19.481], [9.616, 1.678, 17.389], [3.722, 9.992, 15.211], [9.125, 1.265, 22.817], [2.286, 8.122, 18.83], [0.094, 1.269, 21.426], [2.622, 4.76, 21.228], [1.206, 6.514, 21.709], [7.96, 8.368, 14.017], [4.755, 4.385, 17.937], [0.092, 4.764, 21.424], [0.871, 10.107, 10.505], [0.096, 6.255, 12.24], [1.229, 6.203, 16.166], [5.142, 0.794, 16.068], [6.949, 6.312, 12.89], [4.72, 4.759, 15.66], [4.804, 2.566, 15.002], [3.011, 7.476, 16.826], [9.233, 3.238, 19.272], [3.035, 7.74, 12.51], [1.636, 1.347, 17.599], [1.245, 8.017, 14.804], [5.364, 1.714, 13.125], [4.571, 1.649, 17.965], [9.995, 9.024, 14.421], [7.04, 6.087, 15.364], [7.92, 9.755, 11.429], [8.387, 7.762, 11.066], [2.731, 5.513, 12.546]]}, "run_times": ["melt and quench of 2 cells with the learned potential PET-MAD, 64 runs (163 atoms): 2,431 to 6,362 s each on 4 vCPUs (AMD EPYC, Intel Xeon).", "r²SCAN relaxation, 128 runs (163 atoms): 152 to 1,458 s each on 16 vCPUs (AMD EPYC, Intel Xeon).", "HSE06 single point, 4 runs (163 atoms): 861 to 1,273 s each on 16 vCPUs (AMD EPYC, Intel Xeon)."]}